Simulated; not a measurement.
{"formula": "CoBi3", "space_group": "P2_1/c", "property": "orbital make-up of the electronic states", "method": {"name": "r²SCAN+rVV10, with Löwdin's projections of the states", "program": "our DFT code", "known_error": "In our tests on 61 crystals, our DFT code and VASP agreed within 0.05 eV on a centre and 1 point on a share nine times in ten, but another choice of orbitals often changes a share by 10 to 60% of itself, and typically moves a centre by 0.1 eV, or by 0.3 for an early metal's d and 0.7 for a metal's p."}, "notes": ["Our DFT code projects the states on free atoms' orbitals, made orthogonal by Löwdin's method, and our own script averages over energy, so counts and shares are approximate.", "A shell's centre is the mean energy of the middle 80% of its filled states, over all its element's atoms, and its marks are the means around their 10% and 90% points. Its count includes its share of the bonds, so a formally empty shell has one too.", "Energies are from the Fermi level, and states are counted down to −12 eV, or −17 for Bi 6s and Bi 6p. A shell may have gaps between its marks, so its centre is a mean and needn't be a level. Weight in a distant band can pull a mark far out, and the centre too.", "Densities of states are of both spins, and are converged to about 5%, except beside narrow peaks and in dips. Those at the Fermi level are averaged over about 0.1 eV, so beside a steep edge they take in its tail.", "The rest of the states lies in shells that aren't named, such as most elements' outer s, or in no orbital, as between the atoms. Most metals' empty p shells aren't projected on, so their neighbours' counts and shares take in part of that weight.", "These states are calculated without spin–orbit coupling, which would split Bi 6p.", "The remaining notes are on the crystal's structure and ground state.", "r²SCAN puts the magnetic metals Cr, Fe and Co too low in energy beside many of their compounds, so one that has been made can seem unstable, most of all where that element is among its competing phases.", "r²SCAN+rVV10 can give a metal moments that are too large, or that the real one lacks, and can choose the wrong order."], "values": {"filled_shells": {"Co 3d": {"electrons_per_atom": 8.0, "centre_eV": -1.7, "lower_mark_eV": -3.4, "upper_mark_eV": -0.5}, "Bi 6s": {"electrons_per_atom": 1.9, "centre_eV": -11.01, "lower_mark_eV": -12.9, "upper_mark_eV": -6.1}, "Bi 6p": {"electrons_per_atom": 3.1, "centre_eV": -3.09, "lower_mark_eV": -6.9, "upper_mark_eV": -0.9}}, "states_at_the_fermi_level_per_eV_per_atom": 0.45, "mean_states_per_eV_per_atom_in_ranges_from_the_fermi_level": {"−1.5 to 0 eV": 0.92, "−0.3 to 0 eV": 0.51, "0 to 0.3 eV": 0.45, "0 to 1.5 eV": 0.57}, "shares_at_the_fermi_level_percent": {"Bi 6p": 52, "Co 3d": 42, "Bi 6s": 4, "the rest": 3}, "states_at_the_fermi_level_per_eV_per_atom_of_its_element": {"Co 3d": 0.74, "Bi 6s": 0.023, "Bi 6p": 0.31}}, "structure": {"cell": {"a": 4.038, "b": 11.816, "c": 8.839, "beta": 94.97}, "sites": [["Co", "4e", 0.2347, 0.0223, 0.4116], ["Bi", "4e", 0.1738, 0.0971, 0.1273], ["Bi", "4e", 0.2598, 0.673, 0.0831], ["Bi", "4e", 0.2878, 0.0981, 0.7053]], "relaxed_in": "r²SCAN+rVV10", "starting_structure": "a calculated one from the Materials Project"}, "ground_state": {"method": "r²SCAN+rVV10", "program": "our DFT code", "energy_above_hull_meV_per_atom": 133, "magnetic_order": "antiferromagnetic"}, "notes_on_the_results": {"notes": ["Within 1.5 eV of the Fermi level the density of states, per eV and atom and averaged over about 0.1 eV, is highest (1.18) at −1.35 eV. Within 1.5 eV of the Fermi level it is lowest (0.44) at +0.05 eV.", "The remaining notes are on the crystal's structure and ground state.", "The crystal's relaxation began in space group Pnma with 16 atoms in the primitive cell, and didn't keep that symmetry.", "Another structure of this formula, one built by analogy with a form of CoSb₃, in space group Im-3, lies 12 meV per atom below the crystal."]}, "run_times": {"this_property": ["Our DFT code, r²SCAN+rVV10 single point with density of states (32 atoms, 60 k-points, 384-point k-mesh for the density of states, spin-polarised): 8.6 min on 16 vCPUs (AMD EPYC)."]}}